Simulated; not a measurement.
{"formula": "Rb3SrPb2F9", "space_group": "P-3m1", "property": "effective masses", "method": {"name": "r²SCAN without spin–orbit coupling or phonons, as the bare bands' conductivity masses, averaged over each edge's carriers at 300 K", "program": "The DFT code and BoltzTraP2 26.3.1", "known_error": "Without spin–orbit coupling, masses in compounds of Tl, Pb, Bi, Po or At can be far off, and in our tests on two lead chalcogenides were about four times the measured ones or more."}, "notes": ["A carrier's mass is the harmonic mean over directions.", "The distance to the next band is the least at one k-point, among the states within 0.1 eV of the edge.", "Spin–orbit coupling on its heavy atoms can change the masses markedly.", "The remaining notes are on the crystal's structure and ground state.", "Without spin–orbit coupling, the gap in r²SCAN of a halide of Tl or Pb is typically about 10% too narrow.", "With spin–orbit coupling a gap in r²SCAN is usually too narrow, so it needn't be nearer the real one than the gap without."], "structure": {"cell": {"a": 6.728, "c": 8.38}, "sites": [["Rb", "1a", 0, 0, 0], ["Rb", "2d", "1/3", "2/3", 0.2743], ["Sr", "1b", 0, 0, 0.5], ["Pb", "2d", "1/3", "2/3", 0.8219], ["F", "3e", 0.5, 0, 0], ["F", "6i", 0.1576, 0.8424, 0.6793]], "relaxed_in": "r²SCAN", "starting_structure": "a calculated one from the Alexandria database"}, "values": {"electron_mass_mₑ": 0.97, "electron_masses_by_direction_mₑ": {"in the ab plane": 0.84, "along c": 1.4}, "electron_density_of_states_mass_mₑ": 0.92, "effective_density_of_conduction_states_at_300_K_per_cm3": 2.2e+19, "conduction_bottom_at": "Γ", "distance_to_the_next_conduction_band_eV": 0.7, "hole_mass_mₑ": 1.1, "hole_masses_by_direction_mₑ": {"in the ab plane": 1.0, "along c": 1.2}, "hole_density_of_states_mass_mₑ": 1.0, "effective_density_of_valence_states_at_300_K_per_cm3": 2.5e+19, "valence_top_at": "Γ", "distance_to_the_next_valence_band_eV": 1.75}, "ground_state": {"method": "r²SCAN", "program": "dft", "energy_above_hull_meV_per_atom": 73, "magnetic_order": "none"}, "run_times": {"this_property": ["r²SCAN single point with band energies (15 atoms, 36 k-points, bands at 24 k-points): 13 s on 4 vCPUs (Intel Xeon).", "r²SCAN single point with band energies, 4 runs (15 atoms, 36 k-points): from 18 s (bands at 111 k-points) to 31 s (bands at 320 k-points) on 16 vCPUs (Intel Xeon), summing to 92 s.", "BoltzTraP2, band interpolation and Boltzmann transport (15 atoms, 3 bands, 269 irreducible k-points): 2 s on 4 vCPUs (AMD EPYC).", "Together these used 26 vCPU-minutes."]}}